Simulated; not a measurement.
{"formula": "CaZn2WN4", "space_group": "Pmn2_1", "property": "relaxed structure and formation energy", "method": {"name": "r²SCAN", "program": "dft", "known_error": "On compounds other than oxides and halides in our tests, it missed measured formation enthalpies by 0.06 eV per atom and volumes by 1.6% on average. Its competing phases and elements may have used any of our builds. Put on one zero, their energies agreed within 0.13 meV per atom in nine of ten, but about one magnetic run in fifty ended in another state."}, "notes": ["A learned potential took the relaxation's first steps, and DFT finished it. No distortion of lower symmetry was looked for, except any that an order of spins or orbitals brings, so the crystal may be unstable against one.", "The values with spin–orbit coupling rest on a further run, with no atom moved. All the others leave it out.", "The hull is built from a list of measured and predicted phases of these elements, in the same method. Most of those were relaxed by a learned potential and then loosely by DFT, which in a few left the potential's cell as it was.", "In our tests the cohesive energies of 22 transition metals missed by 0.4 eV per atom on average, and a compound carries its elements' errors in proportion.", "A label such as N1 counts that element's sites, in the structure's order.", "The formation energy is relative to fcc Ca, hcp Zn, bcc W and N₂ molecules.", "Our list of phases has no other structure of this formula, so none was compared.", "The gap in r²SCAN is typically 20 to 30% too narrow, by our tests."], "values": {"formation_energy_eV_per_atom": -0.712, "energy_above_hull_meV_per_atom": 4, "cohesive_energy_eV_per_atom": 4.73, "band_gap_eV": 2.7, "gap_is_direct": false, "least_direct_gap_eV": 3.15, "density_g_per_cm3": 6.33, "volume_Å3_per_atom": 13.48, "magnetic_order": "none", "formation_energy_with_spin_orbit_eV_per_atom": -0.705, "band_gap_with_spin_orbit_eV": 2.7, "least_direct_gap_with_spin_orbit_eV": 3.12, "dimensions_of_bonding": 3, "is_polar": true, "nearest_neighbours_Å": {"W–N": 1.86, "Zn–N": 2.03, "Ca–N": 2.31}, "neighbours": {"Ca": "5 N (4 at 2.31 to 2.44 and 1 at 2.95 Å) [distorted CaN₅ trigonal bipyramid; 1 more N at 3.41 Å]", "Zn": "4 N (2 at 2.03, 1 at 2.06 and 1 at 2.09 Å) [ZnN₄ tetrahedron, angles 105 to 122°]", "W": "4 N (2 at 1.86, 1 at 1.87 and 1 at 1.89 Å) [WN₄ tetrahedron]", "N1": "1 W at 1.89 Å, 2 Zn at 2.09 Å and 2 Ca at 2.44 and 2.95 Å", "N2": "1 W at 1.87 Å, 2 Zn at 2.06 Å and 1 Ca at 2.40 Å", "N3": "1 W at 1.86 Å, 2 Zn at 2.03 Å and 1 Ca at 2.31 Å"}, "shortest_distances_of_other_pairs_Å": {"Ca–Zn": 3.23, "Zn–W": 3.24, "Zn–Zn": 3.32, "Ca–W": 3.33}, "lowest_mixture_of_other_formulas": [{"formula": "Zn3WN4", "space_group": "Pmn2_1", "share_of_atoms": 0.5, "formation_energy_eV_per_atom": -0.42, "structure_is_from": "the Materials Project"}, {"formula": "Ca2ZnWN4", "space_group": "P2_1/m", "share_of_atoms": 0.5, "formation_energy_eV_per_atom": -1.011, "structure_is_from": "our own calculations"}], "energy_above_that_mixture_meV_per_atom": 4}, "structure": {"cell": {"a": 7.142, "b": 5.632, "c": 5.36}, "sites": [["Ca", "2a", 0, 0.1861, 0], ["Zn", "4b", 0.2472, 0.3262, 0.4836], ["W", "2a", 0, 0.8096, 0.4788], ["N", "2a", 0, 0.1388, 0.5475], ["N", "2a", 0, 0.7783, 0.1318], ["N", "4b", 0.2107, 0.6621, 0.6099]], "relaxed_in": "r²SCAN", "before_relaxation": {"source": "a calculated one from the Alexandria database", "space_group": "Pmn2_1", "cell": {"a": 7.17, "b": 5.716, "c": 5.438}, "sites": [["Ca", "2a", 0, 0.1802, 0], ["Zn", "4b", 0.2474, 0.3277, 0.4836], ["W", "2a", 0, 0.8103, 0.4799], ["N", "2a", 0, 0.1373, 0.5514], ["N", "2a", 0, 0.7803, 0.1345], ["N", "4b", 0.2121, 0.6631, 0.6103]]}}, "notes_on_the_results": {"notes": ["Through its 5 N, Ca shares edges with 2 Zn and 1 W, and corners with 2 Ca (Ca–N–Ca 169°), 6 Zn and 3 W. Through its 4 N, Zn shares an edge with 1 Ca, and corners with 3 Ca, 4 Zn (Zn–N–Zn 110 to 123°) and 4 W. Through its 4 N, W shares an edge with 1 Ca, and corners with 3 Ca and 8 Zn.", "No moments survive from a start with parallel spins.", "The band gap is indirect, from the zone-boundary point k = (0, 0.5, 0) to Γ. The least direct gap lies at a point near k = (0.38, 0.44, 0.44). Here k is in the reciprocal axes of the conventional cell."]}, "run_times": {"relaxation_and_ground_state": ["The learned potential PET-MAD, first guess at the structure, which DFT may not use (16 atoms): 11 s on 4 vCPUs (Intel Xeon).", "r²SCAN single point, 3 runs (16 atoms): from 17 s (36 k-points) to 29 s (200 k-points) on 4 vCPUs (AMD EPYC), summing to 75 s.", "r²SCAN relaxation (16 atoms, 48 k-points, 5 steps): 21 s on 4 vCPUs (AMD EPYC).", "r²SCAN single point with band energies (16 atoms, 48 k-points, bands at 73 k-points): 11 s on 16 vCPUs (AMD EPYC).", "r²SCAN single point with band energies, 2 runs (16 atoms, 48 k-points): 19 s (bands at 29 k-points) and 31 s (bands at 25 k-points) on 4 vCPUs (AMD EPYC).", "r²SCAN+SOC single point with band energies (16 atoms, 36 k-points, bands at 14 k-points): 20 s on 16 vCPUs (AMD EPYC).", "Together these used 19 vCPU-minutes."]}}